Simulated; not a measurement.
{"formula": "Hf2N2S", "space_group": "Immm", "property": "point defect", "of": {"defect": "interstitial S"}, "method": {"name": "DD-RSH-CAM supercell at one k-point, with the atoms held where r²SCAN left them after a search in PBEsol, and corrected for its size", "program": "VASP 6.6.1, with our DFT code for the band gap and the permittivities, and pydefect 0.10.1 for the correction"}, "notes": ["Charges from 0 to −2 were calculated, in a supercell of 60 atoms whose images lie 10.7 Å apart. There, at one mean-value k-point, away from Γ, VASP relaxed twelve defect structures with PBEsol, and then, with r²SCAN, the best at each charge that the defect held. A relaxation stops, often at its first step in the second functional, once it is predicted to gain under 4 meV more in the first or 8 meV in the second, and that gain is counted. One that runs out of steps may have up to 50 meV left. The size correction (after Kumagai and Oba) uses a static permittivity of 11 to 45 by axis.", "VASP then ran DD-RSH-CAM on four of the defect's structures and on the perfect cell, with the atoms held. Those are the states that were stable in r²SCAN or might become so, and the hybrid hasn't tested any other charge. The valence-band top is the perfect cell's highest level, moved by r²SCAN's step from its k-point to the true top, and the gap of 3.5 eV is DD-RSH-CAM's by our DFT code. These values leave out spin–orbit coupling, which hardly changes the ground state's gap. DD-RSH-CAM's share of exact exchange falls from 100% at short range to 14% at long range, which is the inverse of the crystal's electronic permittivity, and is half way between at 0.4 Å. Where a band edge is made of d levels whose shell isn't full, DD-RSH-CAM's gap can be far too wide: by 1 to 3 eV in the monoxides from MnO to NiO (Liu et al., 2020, J. Phys.: Condens. Matter 32, 015502). In our tests it is 0.7 eV too wide in TiO₂, whose shell is empty, and in LiCoO₂, whose cobalt has no moment, it is 6.5 eV where HSE06 gives 4.2.", "Only its likeliest places were calculated, so a lower one may have been missed. Only the nearest neighbours are listed, so longer bonds may be left out.", "The remaining notes are on the crystal's structure and ground state.", "A real form can lie above another if it is made at high pressure or temperature. DFT can also misrank two forms, as r²SCAN puts rutile above anatase, and hcp Co above bcc.", "The gap in r²SCAN is typically 20 to 30% too narrow, by our tests."], "caution": "The crystal's structure or ground state is in some doubt; see the notes after the results.", "values": {"host_band_gap_eV": 3.52, "stable_charges": [0, -2], "further_charges_may_be_stable": true, "transition_levels": [{"charges": "0/-2", "above_valence_band_eV": 2.32, "below_conduction_band_eV": 1.2}]}, "structure": {"cell": {"a": 3.504, "b": 4.13, "c": 11.454}, "sites": [["Hf", "4i", 0, 0, 0.174], ["N", "4j", 0.5, 0, 0.2786], ["S", "2b", 0, 0.5, 0.5]], "relaxed_in": "r²SCAN", "starting_structure": "a calculated one from the Materials Project"}, "ground_state": {"method": "r²SCAN", "program": "our DFT code", "energy_above_hull_meV_per_atom": 44, "magnetic_order": "none"}, "notes_on_the_results": {"notes": ["As the Fermi level rises through the gap, the defect's charge goes from 0 to −2. (0/−2) lies 2.32 eV above the valence-band top and 1.20 eV below the conduction-band bottom. It takes more than one electron at once (negative U), and there the charge −1 lies 0.36 eV higher. No positive state was found to be stable in the gap.", "Counting from the valence-band top, the study from r²SCAN's energies, in HSE06's gap of 3.2 eV, has (0/−2) at 1.98 eV. That puts (0/−2) 1.22 eV below HSE06's conduction-band bottom.", "At a charge of −2, it has 4 Hf at 2.74 Å, 2 N at 2.76 Å and 2 S at 3.16 Å, and 2 S atoms have moved 0.7 Å away from it. At a charge of 0, it has 1 S at 2.13 Å, and one S atom has moved 1.1 Å away from it.", "No run was made at a positive charge, since the search stops where PBEsol shows no level of the defect's own for more holes, so such a state isn't ruled out.", "The remaining notes are on the crystal's structure and ground state.", "The crystal lies 44 meV per atom above another structure of this formula, one built by analogy with a form of Zr₂N₂S, in space group P6_3/mmc."], "on_the_method": {"known_error": "This sort of defect wasn't checked systematically, but donors' levels deeper than 0.1 eV were 0.4 eV from measured ones on average, and anion vacancies' 0.2 eV."}}, "run_times": {"this_property": ["Our DFT code, r²SCAN DFPT permittivity and Born charges with their ground state (5 atoms, 200 k-points, further k-points of its own for the field's response): 62 s on 4 vCPUs (AMD EPYC).", "Our DFT code, RPA@r²SCAN dielectric matrix at one q-point with its ground state (5 atoms, 9 k-points, 744 empty bands, 150 eV screening cutoff): 10 s on 4 vCPUs (AMD EPYC).", "Our DFT code, DD-RSH-CAM single point (5 atoms, 144 k-points): 21 s on 16 vCPUs (AMD EPYC).", "Our DFT code, DD-RSH-CAM's screened stand-in single point with band energies (5 atoms, 144 k-points, bands at 3 k-points): 43 s on 16 vCPUs (AMD EPYC).", "Our DFT code, r²SCAN single point (5 atoms, 144 k-points): 6 s on 4 vCPUs (AMD EPYC).", "Our DFT code, HSE06 single point with band energies (5 atoms, 144 k-points, bands at 3 k-points): 44 s on 16 vCPUs (AMD EPYC).", "Our DFT code, r²SCAN single point with band energies (5 atoms, 243 k-points, bands at 4 k-points): 6 s on 4 vCPUs (AMD EPYC).", "Our DFT code, r²SCAN DFPT Γ-point phonons, permittivity and Born charges with their ground state (5 atoms, 200 k-points, further k-points of its own for the field's response): 25 s on 16 vCPUs (AMD EPYC).", "pydefect, finite-size charge corrections, 16 runs: 2 to 6 s each on 4 vCPUs (AMD EPYC), summing to 49 s.", "Its runs, timed or not, include those on the perfect crystal, and the semilocal search for the defect's structures."]}}